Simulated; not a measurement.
{"formula": "Ca2FeGaO5", "space_group": "Pnma", "property": "altermagnetism and spin splitting", "method": {"name": "r²SCAN+U (U = 2.5 eV on Fe)", "program": "dft", "known_error": "Its classing of a given order agreed with a second analysis for all 137 antiferromagnets in our tests, and r²SCAN overstated the largest splitting by 40% in the one metal that we set against photoemission (Yang et al., arXiv:2405.12575)."}, "notes": ["In the calculated order, spins are opposed in all of the Fe–Fe pairs at 3.90 Å and in none at 5.41 Å. The real crystal's pattern can be another.", "A mean splitting is over a k-mesh with points where symmetry allows no splitting, which in our tests made it typically 5% too low, and can hide most of a small one.", "The search can miss an order that alternates from cell to cell, which would be no altermagnet. In our tests on 166 altermagnets that such a search had put below all other sorts of order, a missed one cut that lead by over 25% in a quarter of them, and lay below the altermagnet in two.", "The remaining notes are on the crystal's structure and ground state.", "In our tests on oxides, the gap in r²SCAN with a U missed measured ones by 0.5 eV on average, and was about as often too wide as too narrow.", "r²SCAN+U can choose the wrong magnetic order, or give one to a crystal that really has none."], "structure": {"cell": {"a": 5.41, "b": 14.592, "c": 5.62}, "sites": [["Ca", "8d", 0.0225, 0.1087, 0.4745], ["Fe", "4a", 0, 0, 0], ["Ga", "4c", 0.0472, 0.25, 0.932], ["O", "4c", 0.3923, 0.25, 0.8697], ["O", "8d", 0.0331, 0.6427, 0.9227], ["O", "8d", 0.2338, 0.5166, 0.2667]], "relaxed_in": "r²SCAN+U (U = 2.5 eV on Fe)", "starting_structure": "a calculated one from the Materials Project"}, "values": {"is_altermagnet": true, "largest_spin_moment_within_a_sphere_μB": 3.9, "wave_type": "d", "mean_splitting_in_the_top_1_eV_of_filled_states_eV": 0.001, "mean_splitting_in_the_bottom_1_eV_of_empty_states_eV": 0.003, "largest_splitting_in_those_filled_states_eV": 0.009, "is_clearly_below_other_sorts_of_order": true, "best_other_order_less_best_altermagnet_meV_per_magnetic_atom": 2.3}, "ground_state": {"method": "r²SCAN+U", "program": "dft", "energy_above_hull_meV_per_atom": 0, "magnetic_order": "antiferromagnetic"}, "notes_on_the_results": {"notes": ["It is an altermagnet, of d-wave type. No translation or inversion takes one spin's atoms to the other's, but a twofold screw rotation does. So the two spins' bands are split, with a sign that changes across two surfaces through Γ. Of the orders that were searched, the best that isn't an altermagnet lies 2.3 meV per Fe higher. That compares the best order of each sort on the structure and k-points of the search's rougher runs, and so leaves out what each gains by relaxing. Some planes of its magnetic atoms lie 7.3 Å apart, and with the spins reversed in every other period across those it would be no altermagnet. With no atom moved, that order lies 2.3 meV per Fe higher. The energy that is given for the best other order counts that one too.", "The splittings leave out spin–orbit coupling, and are between each band and the same band of the other spin at its k-point. The largest splitting found in the top 1 eV of the filled states is 0.009 eV, between −0.69 and −0.68 eV from the valence top, at a point near k = (0.25, 0.25, 0.1). Bands are paired in order of energy, which understates a splitting where they cross. Here k is in the reciprocal axes of the conventional cell."]}, "run_times": {"this_property": ["r²SCAN+U single point, 2 runs (spin-polarised): 15 s (36 atoms, 36 k-points) and 46 s (72 atoms, 18 k-points) on 16 vCPUs (AMD EPYC)."]}}